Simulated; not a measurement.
{"formula": "Cs2TiP2", "space_group": "Ibam", "property": "Bader charges", "method": {"name": "r²SCAN+rVV10, with Bader's analysis of the density", "program": "our DFT code", "known_error": "In our tests on over 100 crystals, our DFT code's and VASP's mean charges of an element differed by 0.01 e in the median, and by about 0.3 e at most, in perchlorates, where our DFT code's match a calculation with all the electrons."}, "notes": ["A Bader charge is not an oxidation state: in a salt it's usually smaller, and in an alloy it also counts how the atoms share the space.", "Our own script averages the atoms' charges, and gives any maximum of the density on a bond between two like atoms of a non-metal or metalloid to those atoms."], "caution": "The crystal's structure or ground state is in some doubt; see the notes after the results.", "structure": {"cell": {"a": 7.578, "b": 14.076, "c": 6.449}, "sites": [["Cs", "8j", 0.1449, 0.3451, 0], ["Ti", "4a", 0, 0, 0.25], ["P", "8j", 0.1645, 0.0892, 0]], "relaxed_in": "r²SCAN+rVV10", "starting_structure": "a calculated one from the Alexandria database"}, "values": {"mean_charges_e": {"Cs": 0.74, "Ti": 1.57, "P": -1.53}, "mean_basin_volumes_Å3": {"Cs": 39.7, "Ti": 11.2, "P": 40.5}}, "ground_state": {"method": "r²SCAN+rVV10", "program": "our DFT code", "energy_above_hull_meV_per_atom": 0, "magnetic_order": "none"}, "notes_on_the_results": {"notes": ["The remaining notes are on the crystal's structure and ground state.", "At its size, the gap in r²SCAN+rVV10 is typically 20 to 40% too narrow, by our tests, and can be under half the real one."]}, "run_times": {"this_property": ["Our DFT code, r²SCAN+rVV10 single point with Bader charges (10 atoms, 120 k-points): 40 s on 4 vCPUs (Intel Xeon)."]}}